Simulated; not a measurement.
{"formula": "Cu3VTe2S2", "space_group": "Cmm2", "property": "band gap under pressure", "method": {"name": "r²SCAN, from cells of slightly less and more volume with the shape and atoms relaxed, at 0 K", "program": "dft", "known_error": "In our tests of r²SCAN on nine mostly stiff crystals without moments, the gap's dE/d ln V was on average 1.0 eV from the measured one and its dE/dP 7 meV per GPa, though a soft crystal's error per GPa can be many times that."}, "notes": ["The slopes leave out spin–orbit coupling, which can change them.", "The remaining notes are on the crystal's structure and ground state.", "r²SCAN puts Cu's and Ag's filled d levels too high, so such a compound's gap is typically 0.6 to 1.1 eV too narrow, and can close."], "caution": "Some of these results are doubtful; see the notes after them.", "structure": {"cell": {"a": 7.799, "b": 8.202, "c": 5.62}, "sites": [["Cu", "2a", 0, 0, 0], ["Cu", "4c", 0.25, 0.25, 0.4624], ["V", "2a", 0, 0, 0.4808], ["Te", "4d", 0.2679, 0, 0.7401], ["S", "4e", 0, 0.2193, 0.2539]], "relaxed_in": "r²SCAN", "starting_structure": "a calculated one, made by putting other elements into a structure from the Materials Project or the Crystallography Open Database and relaxing it with the learned potential PET-OMat"}, "values": {"gap_slope_with_pressure_meV_per_GPa": -7.4, "gap_slope_with_log_volume_eV": 0.3, "least_direct_gap_slope_with_log_volume_eV": -0.12, "hydrostatic_bulk_modulus_GPa": 40.7}, "ground_state": {"method": "r²SCAN", "program": "dft", "energy_above_hull_meV_per_atom": 5, "band_gap_eV": 0.69, "band_gap_with_spin_orbit_eV": 0.63, "magnetic_order": "none"}, "notes_on_the_results": {"notes": ["With 2% less and more volume (steps of 0.02 in ln V), and the shape and atoms relaxed, the pressure changes by +0.85 and −0.78 GPa, which is a bulk modulus of 40.7 GPa. Each 1% of volume changes a by 0.23%, b by 0.39% and c by 0.38%.", "The r²SCAN gap changes by −7 meV when squeezed and by +5 meV when stretched, so dE/d ln V is 0.30 eV and dE/dP is −7.4 meV per GPa.", "The least direct gap changes by 0 meV when squeezed and by −4 meV when stretched, so its dE/d ln V is −0.12 eV and its dE/dP is 2.8 meV per GPa. The two sides differ, so that slope is rough.", "A slope of under 1 eV in the volume is within the method's error, so even its sign is unsure."]}, "run_times": {"this_property": ["r²SCAN relaxation in a fixed cell, 6 runs (8 atoms, 200 k-points): from 6 s (2 steps) to 27 s (5 steps) on 16 vCPUs (AMD EPYC), summing to 94 s.", "r²SCAN single point with band energies, 3 runs (8 atoms, 128 k-points): from 21 s to 33 s (both of those: bands at 42 k-points) on 4 vCPUs (AMD EPYC), summing to 85 s.", "Together these used 31 vCPU-minutes."]}}